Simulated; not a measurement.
{"formula": "Sr4CaO5", "space_group": "I4/m", "property": "point defect", "of": {"defect": "La on Sr's site"}, "method": {"name": "r²SCAN supercell at one k-point, searched from several starting structures in PBEsol, corrected for its size, and set against HSE06's band edges", "program": "VASP 6.6.1, with our DFT code for the band edges and the permittivity, and pydefect 0.10.1 for the correction", "known_error": "Twenty donors' levels were 0.15 eV from measured ones on average, but the seven deeper than 0.1 eV were 0.4 off and the worst 1.4; formation energies were 0.5 eV off for Schottky and Frenkel pairs, nearly all in halides, and a like calculation of neutral oxygen vacancies was 0.8 eV off."}, "notes": ["Charges from +1 to −1 were calculated, in a supercell of 50 atoms whose images lie 9.5 Å apart. There, at one mean-value k-point, away from Γ, VASP relaxed ten defect structures with PBEsol, and then, with r²SCAN, the best at each charge that the defect held. A relaxation stops, often at its first step in the second functional, once it is predicted to gain under 4 meV more in the first or 8 meV in the second, and that gain is counted. One that runs out of steps may have up to 50 meV left. The size correction (after Kumagai and Oba) uses a static permittivity of 18 to 23 by axis.", "The remaining notes are on the crystal's structure and ground state.", "The gap in r²SCAN is typically 20 to 30% too narrow, by our tests."], "caution": "Some of these results are doubtful; see the notes after them.", "values": {"host_band_gap_eV": 4.89, "stable_charges": [1, 0], "further_charges_may_be_stable": true, "transition_levels": [{"charges": "+1/0", "above_valence_band_eV": 4.87, "below_conduction_band_eV": 0.02, "kind": "shallow donor"}], "formation_energy_with_fermi_level_at_valence_band_top_eV": {"+1": -4.08, "0": 0.79}, "formation_energy_with_fermi_level_in_mid_gap_eV": -1.64, "growth_for_these_energies": {"favours_the_defect": "most", "chemical_potentials_from_elements_at_0_K_eV": {"La": -0.28, "Sr": 0.0}, "in_equilibrium_with": ["the phases into which the crystal would decompose, in its place", "elemental Sr", "solid SrO from the Materials Project", "solid La₂O₃ from the Materials Project"]}}, "structure": {"cell": {"a": 8.044, "c": 5.101}, "sites": [["Sr", "8h", 0.2021, 0.3995, 0], ["Ca", "2a", 0, 0, 0], ["O", "2b", 0, 0, 0.5], ["O", "8h", 0.0952, 0.7102, 0]], "relaxed_in": "r²SCAN", "starting_structure": "a calculated one from the Alexandria database"}, "ground_state": {"method": "r²SCAN", "program": "our DFT code", "energy_above_hull_meV_per_atom": 20, "magnetic_order": "none"}, "notes_on_the_results": {"notes": ["Aligned by the mean electrostatic potential, HSE06's valence-band top lies 0.74 eV below r²SCAN's, and its conduction-band bottom 0.32 eV above r²SCAN's, whose gap is 3.83 eV with the supercell's settings. Unless it is said below, a deep level stays put while those edges move, so its depth changes by that edge's shift.", "The level (+1/0) is shallow: no deeper state of its electron was found by a search that began in PBEsol, and a hydrogen-like model with a calculated band mass of 0.53 free-electron masses binds it by roughly 0.02 eV.", "At a charge of +1, it has 6 O at 2.45 to 2.52 Å, where Sr had 6 O at 2.53 to 2.64 Å.", "These energies put the crystal 20 meV per atom above its competing phases of other formulas, which is within the functional's error, so it is taken as level with them, which narrows the chemical potentials' range or fixes them.", "Where La has a partly filled d or f shell, its levels are less sure, since r²SCAN misplaces such a shell. At a charge of −1 the extra electrons spread widely from each of the search's usual starting structures that settled in PBEsol, whose conduction band lies too low. So four distorted starting structures were relaxed again at a k-point where that band lies 0.66 eV higher. None gave a settled structure with those electrons localised in the gap. A DX centre isn't ruled out.", "O₂ is taken as no richer than at 1000 K and 1 bar, and all else is at 0 K. With the Fermi level less than 4.08 eV above the valence-band top its energy is below zero, so it would form until it had pushed the Fermi level back.", "Only the nearest neighbours are listed, so longer bonds may be left out. HSE06 often makes so wide a gap too narrow, by a few tenths of an eV or, in the widest, by over 2 eV, so levels may lie further from one edge or both than is given, and one just inside the true gap may be missed. The edges' error also passes into the formation energies of charged states, and of those with a shallow or localised carrier."]}, "run_times": {"this_property": ["Our DFT code, r²SCAN single point (10 atoms, 48 k-points): 6 s on 4 vCPUs (AMD EPYC).", "Our DFT code, HSE06 single point with band energies (10 atoms, 45 k-points, bands at 2 k-points): 27 s on 16 vCPUs (AMD EPYC).", "Our DFT code, r²SCAN single point with band energies (10 atoms, 6×6×6 k-mesh, bands at 4 k-points): 10 s on 4 vCPUs (AMD EPYC).", "Our DFT code, r²SCAN DFPT Γ-point phonons, permittivity and Born charges with their ground state (10 atoms, 48 k-points, further k-points of its own for the field's response): 15 s on 16 vCPUs (AMD EPYC).", "pydefect, finite-size charge corrections, 9 runs: 2 to 3 s each on 4 vCPUs (AMD EPYC), summing to 22 s.", "Its runs, timed or not, include those on the perfect crystal, and any on an element, but not those behind its hull of competing phases."]}}